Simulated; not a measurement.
{"what": "the F 1s, Hf 4f and O 1s XPS lines at a defect", "defect": "a vacancy of O", "passivant": "2 F", "place": "0.6 Å into the amorphous In₂O₃ from interface 1, amorphous In₂O₃ under amorphous HfO₂", "stack": "amorphous HfO₂ on amorphous In₂O₃", "series": ["XPS lines: the passivants of one O vacancy (at O237, a vacancy of O) in a stack of amorphous HfO₂ on amorphous In₂O₃, by the passivant", "XPS lines: 2 F at the O vacancy of amorphous In₂O₃ in a stack of amorphous HfO₂ on amorphous In₂O₃, by its depth at interface 1, amorphous In₂O₃ under amorphous HfO₂"], "model": "The clean cell has 250 atoms and is 11.0 × 11.0 Å in the plane. It repeats 14 Å of amorphous In₂O₃ and 12 Å of amorphous HfO₂, with no vacuum. The periodic stack has 14 Å of amorphous In₂O₃ and 12 Å of amorphous HfO₂, with two abrupt interfaces and no hydrogen. Both glasses were melted and quenched together, with walls to keep their cations from mixing, on the learned potential NEP89, and then annealed on the learned potential PET-MAD, while a restraint kept the layers from polarising along the normal. This one was chosen from 8 that r²SCAN relaxed, by their energies, gaps, built-in fields and odd coordinations. r²SCAN aged it by keeping whichever of 420 local disturbances lowered it without ordering the glass further, and relaxed its atoms and its period at a fixed area. It is one model of many possible local structures.", "method": "XPS binding energies by ΔSCF in VASP 6.6.1, with plane waves to 420 eV and PAW potentials, in the screened hybrid HSE06, the meta-GGA r²SCAN and the GGA PBEsol, each self-consistent. A binding energy is the total energy with one core electron taken from one atom, less the ground state's, with the atoms held. The valence electrons relax about the hole. The hole is spherical and has no spin, and the other core electrons are frozen, so there are no multiplets, spin–orbit splittings, satellites or widths. The structures were relaxed beforehand in our DFT code's HSE06. The runs have the one k-point (¼, ¼, ¼). The electron leaves the cell, and the hole's periodic images are removed by this study's own solution of Komsa and Pasquarello's model, with the layers' calculated optical permittivities. That leaves a lone hole at its nearest interface, with the thick layer on each side going on for ever, and with any layer of under 8.5 Å between them as it is. No layer has free carriers. The defect has the lowest form that a search found near its site, from starts that were built by rule or proposed by learned potentials. It's named as it was built, and its bonds show what it became. Only a few of the added and near atoms have a hole. Most near ones were picked for a bond to an added atom or for the largest change of their potential in our DFT code, so they aren't typical. Each charge has the spin that a search for lower electronic states found in our DFT code, and keeps it with the hole. Of the charges that stayed at the defect, those given are up to three that HSE06 has lowest as the Fermi level crosses the upper half of the gap of amorphous In₂O₃, with the one at its top, and the neutral one of a bare O vacancy. None under −4 was tried, and those over +4 only for some impurities and added protons. The defect's own images are removed by that model too, with static permittivities, and its cell is lined up with the clean stack at the far atoms. The PAW files are F, Hf_sv_GW, In_d and O. VASP's warning from BRMIX comes once, as a charged cell's run starts from neutral atoms' densities, and is harmless there. Where mixing didn't settle, a run went on by direct minimisation, and any error from FEXCP is that first try's.", "known_errors": "Against measurements, this study's HSE06 values (r²SCAN's at metals) were off on average by 0.32 eV (28.4%) in 55 shifts of atoms at interfaces or defects (with the right sign in 50 of the 51 of 0.3 eV or more), 0.33 eV (12.1%) in 16 shifts between layers (with the right sign in 16 of the 16 of 0.3 eV or more) and 0.42 eV (42% of a typical shift of 1 eV) in 38 lines counted from another element's or from a metal's Fermi level. Our marks are 25% with nine right signs in ten for each of the first two groups, and 0.5 eV for the third. By those, the first misses. Without GeO₂'s values, whose miss led us to change Ge's PAW file, the first group was 0.29 eV (26.6%) off, and the first misses. 49 more measured values have no calculated one. A measured peak's assignment to a bonding is itself often inferred, and some were measured on another shell, as Ga's and Ge's 3d. Of the shifts in the first two groups, O's 12 were 0.50 eV (32.1%) off. As a test of the frozen core, HSE06's shifts between gas molecules were set against all-electron ΔSCF in PySCF: F 1s was, on average over 9 shifts, 0.05 eV (3%) off, mostly too large; Hf 4f was, on average over 3 shifts, 0.29 eV (21%) too large; O 1s was, on average over 15 shifts, 0.02 eV (1%) off. In r²SCAN, a cell of twice the area moved six shifts in three clean stacks by up to 0.04 eV (4% of a shift of 1 eV), and a 4 × 4 mesh of k-points by up to 0.01. A shift between two layers includes this model's interface dipole. Its error can only be judged from the band offsets, which have the functional's own error too. Over this study's defects the size checks average 0.02, 0.03 and 0.07 eV at charges 0, ±1 and ±2 (about 9, 3 and 6% of the initial-state changes), though far-reaching forms have none. At ±3 and ±4, where few have one, the correction for the defect's images averages 0.4 eV (25%). No higher charge has one, so those are the least sure. ", "conventions": "A shift is positive where the binding energy is higher, and counts from a layer's mean line in the clean stack: Hf 4f from that of the amorphous HfO₂ and O 1s from that of the amorphous In₂O₃. A mean line is that of the layer's regular inner atoms, with their mean initial state and the mean screening of up to three of them. A shift's initial-state part is that of the core's Kohn–Sham level in the ground state, and its final-state part is the rest, which comes from how the hole is screened. Each binding energy is calculated as a difference from the same line in a gas, and put on an absolute scale by the measured F 1s at 694.23 eV in HF (as given in Huang, J. Chem. Theory Comput., 20, 7990, 2024) and O 1s at 539.9 eV in H₂O (as given in Huang, J. Chem. Theory Comput., 20, 7990, 2024). A shift uses no measured value. The valence edge of amorphous In₂O₃ is its bulk's, at the layer's middle in the clean stack, in each functional's own bands, and a crystal's includes spin–orbit coupling. Its distance from this cell's last filled level is our DFT code's, with r²SCAN's for PBEsol. A measurement from the Fermi level is higher by that level's height over the edge. An IAO charge is an atom's charge in our DFT code's intrinsic atomic orbitals, in HSE06, without the hole. Atoms keep their numbers in the clean stack. A depth counts from the plane that divides two layers, which an interface's own atoms can lie on either side of. Interface 1 is amorphous In₂O₃ under amorphous HfO₂. Interface 2 is amorphous In₂O₃ over amorphous HfO₂. Added atoms follow the last. A change is an atom's binding energy with the defect, less its own in the clean stack. Places in Å count from the defect's centre, with z across the layers.", "mean_lines_of_the_clean_stack": [{"line": "O 1s", "layer": "amorphous In₂O₃", "inner_atoms": 43, "of_which_a_hole_counts_in_the_mean": 3, "shift_eV": "the zero", "O 1s binding energy from the valence edge of amorphous In₂O₃, eV": {"HSE06": 527.44, "r²SCAN": 528.15, "PBEsol": 528.51}, "standard_deviation_of_their_initial_state_shifts_in_PBEsol_eV": 0.33, "slope_of_the_layer's_initial_state_shifts_along_z_in_PBEsol_eV_per_nm": -0.18, "part of the line that is screening by the other layers, in the continuum model, eV": 0.0}, {"line": "Hf 4f", "layer": "amorphous HfO₂", "inner_atoms": 21, "of_which_a_hole_counts_in_the_mean": 3, "shift_eV": "the zero", "Hf 4f binding energy from the valence edge of amorphous In₂O₃, less that of gaseous HfF₄ from the vacuum, eV": {"HSE06": -11.4, "r²SCAN": -10.61, "PBEsol": -10.35}, "standard_deviation_of_their_initial_state_shifts_in_PBEsol_eV": 0.19, "slope_of_the_layer's_initial_state_shifts_along_z_in_PBEsol_eV_per_nm": 0.0, "part of the line that is screening by the other layers, in the continuum model, eV": 0.0}, {"line": "O 1s", "layer": "amorphous HfO₂", "inner_atoms": 40, "of_which_a_hole_counts_in_the_mean": 3, "shift_eV": {"HSE06": 0.18, "r²SCAN": 0.19, "PBEsol": 0.23}, "O 1s binding energy from the valence edge of amorphous In₂O₃, eV": {"HSE06": 527.63, "r²SCAN": 528.35, "PBEsol": 528.74}, "standard_deviation_of_their_initial_state_shifts_in_PBEsol_eV": 0.23, "slope_of_the_layer's_initial_state_shifts_along_z_in_PBEsol_eV_per_nm": 0.0, "part of the line that is screening by the other layers, in the continuum model, eV": 0.0}], "the_same_atoms_in_the_clean_stack": [{"atom": "Hf139", "place": "0.6 Å into the amorphous HfO₂ from interface 1", "bonds_angstrom": {"O197": 2.016, "O237": 2.072, "O107": 2.103, "O113": 2.15, "O243": 2.191, "O224": 2.245}, "iao_charge": 1.65, "Hf 4f shift, eV": {"HSE06": -0.08, "r²SCAN": -0.1, "PBEsol": -0.09}, "parts_of_PBEsol's_shift_eV": {"initial_state": -0.04, "final_state": -0.05}}, {"atom": "O90", "place": "1.4 Å into the amorphous In₂O₃ from interface 1", "bonds_angstrom": {"In1": 2.169, "In38": 2.194, "In13": 2.266, "Hf146": 2.31}, "iao_charge": -0.81, "O 1s shift, eV": {"HSE06": 0.45, "r²SCAN": 0.42, "PBEsol": 0.4}, "parts_of_PBEsol's_shift_eV": {"initial_state": 0.46, "final_state": -0.06}}], "with_the_defect": [{"charge": "0", "net_spin_moment_mu_B": 0, "place": "0.8 Å into the amorphous In₂O₃ from interface 1", "new_bonds_angstrom": {"In3–F251": 2.31, "In3–F252": 2.15, "In13–O174": 2.21, "In31–F251": 2.29, "In31–F252": 2.09, "Hf139–O250": 2.43, "Hf139–F251": 2.09}, "broken_bonds_angstrom": {"In13–O90": 2.95}, "atoms_with_a_hole": [{"atom": "F251", "which": "added", "place": "0.3 Å into the amorphous In₂O₃ from interface 1", "bonds_angstrom": {"Hf139": 2.092, "In31": 2.285, "In3": 2.312}, "bond_angles_degrees": [97, 105, 147], "iao_charge": -0.49, "F 1s binding energy from the valence edge of amorphous In₂O₃, eV": {"HSE06": 682.12, "r²SCAN": 682.93, "PBEsol": 683.07}}, {"atom": "F252", "which": "added", "place": "1.5 Å into the amorphous In₂O₃ from interface 1", "bonds_angstrom": {"In31": 2.093, "In3": 2.153}, "bond_angles_degrees": [109], "iao_charge": -0.52, "F 1s binding energy from the valence edge of amorphous In₂O₃, eV": {"HSE06": 681.9, "r²SCAN": 682.7, "PBEsol": 682.83}}, {"atom": "Hf139", "which": "bonded to the added F", "place": "0.7 Å into the amorphous HfO₂ from interface 1", "bonds_angstrom": {"O197": 2.021, "O107": 2.056, "F251": 2.092, "O113": 2.165, "O243": 2.195, "O224": 2.264, "O250": 2.427}, "iao_charge": 1.65, "Hf 4f shift, eV": {"HSE06": 0.2, "r²SCAN": 0.17, "PBEsol": 0.13}, "parts_of_PBEsol's_shift_eV": {"initial_state": 0.17, "final_state": -0.04}, "change_eV": {"HSE06": 0.28, "r²SCAN": 0.26, "PBEsol": 0.22}, "parts_of_PBEsol's_change_eV": {"initial_state": 0.21, "final_state": 0.01}}, {"atom": "O90", "which": "4.0 Å from the defect's centre", "place": "1.4 Å into the amorphous In₂O₃ from interface 1", "bonds_angstrom": {"In38": 2.094, "In1": 2.096, "Hf146": 2.163}, "bond_angles_degrees": [108, 109, 111], "iao_charge": -0.81, "O 1s shift, eV": {"HSE06": -0.04, "r²SCAN": -0.04, "PBEsol": -0.04}, "parts_of_PBEsol's_shift_eV": {"initial_state": -0.14, "final_state": 0.1}, "change_eV": {"HSE06": -0.49, "r²SCAN": -0.47, "PBEsol": -0.44}, "parts_of_PBEsol's_change_eV": {"initial_state": -0.59, "final_state": 0.15}}], "near_atoms_angstrom": {"F251": [0.12, -0.94, 0.47], "F252": [-0.36, 1.18, -0.68], "In31": [-0.55, 1.04, 1.4], "In3": [-0.97, -0.69, -1.55], "O185": [-2.69, -0.35, -0.02], "Hf139": [1.88, -1.44, 1.47], "O220": [0.65, -1.84, -2.01], "O224": [1.1, 0.37, 2.58], "O107": [2.79, -0.53, -0.13], "O190": [-1.65, -0.43, 2.39], "O191": [0.84, 2.66, 1.26], "O217": [-1.52, 0.61, -3.07], "O56": [-2.3, 2.21, 1.75], "O113": [1.1, -3.37, 0.88], "In38": [0.3, 3.69, -0.45], "O243": [0.53, -2.16, 3.05], "O203": [-2.1, -2.83, 1.45], "O173": [0.83, 3.02, -2.31], "O90": [-1.78, 3.51, -0.6], "In30": [-0.21, 1.99, -3.83], "Hf156": [-0.46, -3.82, 2.22]}, "PBEsol's initial-state changes of the near atoms' lines, with no hole, eV": {"In31 3d": 0.11, "In3 3d": 0.09, "O185 1s": -0.06, "Hf139 4f": 0.21, "O220 1s": 0.06, "O224 1s": -0.01, "O107 1s": 0.23, "O190 1s": 0.12, "O191 1s": -0.1, "O217 1s": -0.22, "O56 1s": -0.01, "O113 1s": -0.06, "In38 3d": -0.25, "O243 1s": 0.02, "O203 1s": -0.08, "O173 1s": -0.09, "O90 1s": -0.59, "In30 3d": -0.05, "Hf156 4f": -0.09}}], "agreement_of_the_functionals_on_the_changes": {"margin": 0.1, "all methods": {"on_each_atom's_sign": {"agree": 2, "disagree": 0}, "on_each_pair's_order": {"agree": 1, "disagree": 0}}, "r²SCAN against HSE06": {"on_each_atom's_sign": {"agree": 2, "disagree": 0}, "on_each_pair's_order": {"agree": 1, "disagree": 0}, "mean_difference": 0.0, "mean_absolute_difference_as_percent_of_the_mean_size": 5.2, "mean_absolute_difference_in_changes_between_atoms_as_percent_of_their_mean_size": 5.2}, "PBEsol against HSE06": {"on_each_atom's_sign": {"agree": 2, "disagree": 0}, "on_each_pair's_order": {"agree": 1, "disagree": 0}, "mean_difference": -0.005, "mean_absolute_difference_as_percent_of_the_mean_size": 14.3, "mean_absolute_difference_in_changes_between_atoms_as_percent_of_their_mean_size": 14.3}}, "median minutes for one hole on 32 CPUs, with each functional starting from the last one's orbitals": {"PBEsol": 8.1, "r²SCAN": 7.2, "HSE06": 55.6}, "run_times": ["single points of the ground state in VASP, in PBEsol, then r²SCAN, then HSE06, 2 runs (250 to 251 atoms): 3,528 to 4,957 s each on 32 vCPUs (AMD EPYC, Intel Xeon).", "single points with a core hole in VASP, in PBEsol, then r²SCAN, then HSE06, 15 runs (250 to 251 atoms): 2,867 to 5,612 s each on 32 vCPUs (AMD EPYC, Intel Xeon)."]}